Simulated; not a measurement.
{"formula": "Cs4Ca3PuCl12", "space_group": "Im-3m", "property": "effective masses", "method": {"name": "r²SCAN+rVV10 without spin–orbit coupling or phonons, as the bare bands' conductivity masses, averaged over each edge's carriers at 300 K", "program": "The DFT code and BoltzTraP2 26.3.1"}, "notes": ["The distance to the next band is the least at one k-point, among the states within 0.1 eV of the edge.", "The masses are averaged over magnetic domains.", "A density-of-states mass is that of one band with both spins which would hold as many carriers.", "Spin–orbit coupling splits a degenerate valence top, and in our tests on nine cubic crystals made the holes' density-of-states mass 1.8 times lighter.", "The moments are held in their order, which a real crystal may have lost at 300 K. Another order, even of nearly the same energy, can halve or double a heavy mass.", "Values are capped at 50 mₑ. A heavier mass is only rough, and the interpolation's noise can make it far too light.", "The calculated cell is nearly 4 copies of a smaller one. That folds the bands, so the next band can be the same one, brought from another wavevector.", "In reality an actinide's 5f bands are much changed by spin–orbit coupling and by correlation, which are left out, so the figures for any edge that is made of them are only a rough guide.", "The remaining notes are on the crystal's structure and ground state.", "A partly filled 5f shell has several states in r²SCAN, and a calculation can end in one that is up to 0.1 eV per atom above the lowest, with another gap and another ranking of the magnetic orders. In our tests, r²SCAN put plutonium's dihalides, Pu₂Cl₅ and Pu₂Br₅ 50 to 150 meV per atom below mixtures of the metal and the trihalide. That is doubtful, since a study of the phase diagram of Pu and PuCl₃ found no lower chloride (Los Alamos report LADC-5728).", "r²SCAN puts the filled 5f levels of plutonium too high and the empty ones too low, so the real gap may be much wider than r²SCAN's, as it was by 1.5 to 2 eV in our tests of three dioxides.", "The ground state's two gaps alone don't show whether spin–orbit coupling has inverted the bands.", "With spin–orbit coupling a gap in r²SCAN+rVV10 is usually too narrow, unless the bands are inverted, so it needn't be nearer the real one than the gap without.", "r²SCAN+rVV10 can choose the wrong magnetic order, or give one to a crystal that really has none."], "caution": "Some of these results are doubtful; see the notes after them.", "values": {"electron_mass_mₑ": 2.1, "electron_density_of_states_mass_mₑ": 1.7, "effective_density_of_conduction_states_at_300_K_per_cm3": 5.7e+19, "distance_to_the_next_conduction_band_of_its_spin_eV": 0.0, "distance_to_the_conduction_bottom_of_the_other_spin_eV": 0.13, "hole_mass_mₑ": "over 50", "hole_density_of_states_mass_mₑ": 13, "effective_density_of_valence_states_at_300_K_per_cm3": 1.2e+21, "distance_to_the_next_valence_band_of_its_spin_eV": 0.0, "distance_to_the_valence_top_of_the_other_spin_eV": "over 3"}, "structure": {"cell": {"a": 10.848}, "sites": [["Cs", "8c", 0.25, 0.25, 0.25], ["Ca", "6b", 0, 0.5, 0.5], ["Pu", "2a", 0, 0, 0], ["Cl", "12d", 0.25, 0, 0.5], ["Cl", "12e", 0.2559, 0, 0]], "relaxed_in": "r²SCAN+rVV10", "starting_structure": "a calculated one from the Alexandria database"}, "ground_state": {"method": "r²SCAN+rVV10", "program": "dft", "energy_above_hull_meV_per_atom": 17, "magnetic_order": "ferromagnetic", "kind_of_order_is_decided_in_this_method": false}, "notes_on_the_results": {"notes": ["Spin–orbit coupling, which is left out, takes much of r²SCAN+rVV10's gap, so the real masses may be far from these, and even several times lighter.", "Two bands of one spin meet at the conduction bottom, to within 5 meV.", "Holes: 65 mₑ in all directions. Their density-of-states mass, that of one band with both spins which would hold as many carriers as all their valleys do, is 12.9 mₑ. Two bands of one spin meet at the edge, to within 5 meV. The other spin's edge lies about 5.32 eV lower.", "The gap of these bands, 0.59 eV, is well under HSE06's, 1.74, so their edges may be other states than the real ones, or have other shapes.", "The remaining notes are on the crystal's structure and ground state.", "The ground state's moments on plutonium are the spins alone, without the orbital moments that spin–orbit coupling brings. The real moments on plutonium, and their order, may be quite different, or they may vanish.", "The magnetic order is undecided, since the lowest states are too close to rank with confidence.", "The gap depends on the order: in r²SCAN+rVV10 and on the same k-points, another state, with opposed spins and no net moment, has a gap that is 0.08 eV wider.", "A distortion to a lower symmetry shifts atoms by up to 0.02 Å, which is averaged out in the structure that is given."], "on_the_method": {"known_error": "We have no test on magnets or on bands as narrow as its holes', whose masses depend strongly on the functional, and whose real carriers often hop as small polarons."}}, "run_times": {"this_property": ["r²SCAN+rVV10 single point with band energies, 6 runs (20 atoms, 4×4×4 k-mesh, spin-polarised): from 85 s (bands at 19 k-points) to 8.0 min (bands at 320 k-points) on 16 vCPUs (Intel Xeon), summing to 25 min.", "BoltzTraP2, band interpolation and Boltzmann transport (20 atoms, 12 bands, 396 irreducible k-points): 10 s on 4 vCPUs (AMD EPYC).", "Together these used 6.8 vCPU-hours."]}}